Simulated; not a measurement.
{"formula": "Th3AmO8", "space_group": "R-3m", "property": "refractive index and optical absorption", "method": {"name": "r²SCAN by independent particles, moved to HSE06's gap, without excitons, local fields, phonons or spin–orbit coupling", "program": "dft", "known_error": "We have no test on magnets, and in our tests on 54 other crystals with direct gaps over 1.2 eV, it missed the refractive index measured below the gap by 3% on average."}, "notes": ["Spin–orbit coupling, which is left out, splits a partly filled f shell, and may change the gap and this spectrum markedly.", "The onsets share the error of HSE06's gap. In our tests on four magnetic dioxides of actinides, HSE06 missed the measured gap by 0.3 eV on average.", "The remaining notes are on the crystal's structure and ground state.", "Nearly all the compounds of Am from which the hull is built are copies of like elements' compounds, so a missing competing phase is likelier than usual.", "A partly filled 5f shell has several states in r²SCAN, and a calculation can end in one that is up to 0.1 eV per atom above the lowest, with another gap and another ranking of the magnetic orders. In our tests against measurement, r²SCAN bound trivalent americium too weakly, by about 0.8 eV for each Am atom, and tetravalent by 0.4. So it can make americium divalent where it really isn't.", "r²SCAN puts the filled 5f levels of americium too high and the empty ones too low, so the real gap may be much wider than r²SCAN's, as it was by 1.5 to 2 eV in our tests of three dioxides.", "r²SCAN can choose the wrong magnetic order, or give one to a crystal that really has none."], "caution": "Some of these results are doubtful; see the notes after them.", "values": {"refractive_index_at_long_wavelengths": 2.09, "electronic_permittivity": 4.38, "refractive_index_at_589_nm": 2.14, "refractive_index_at_589_nm_by_polarisation": {"across c": 2.13, "along c": 2.16}, "birefringence_at_long_wavelengths": 0.03, "birefringence_at_589_nm": 0.029, "abbe_number": null, "onset_of_direct_absorption_at_1_per_μm_eV": 2.68, "onset_above_band_gap_eV": 0.47, "onset_of_direct_absorption_at_10_per_μm_eV": 5.33, "direct_absorption_at_589_nm_per_μm": 0, "efficiency_of_an_ideal_solar_cell_0.5_μm_thick_by_direct_absorption_percent": 4.5}, "structure": {"cell": {"a": 3.945, "c": 38.091}, "sites": [["Th", "3a", 0, 0, 0], ["Th", "6c", 0, 0, 0.2479], ["Am", "3b", 0, 0, 0.5], ["O", "6c", 0, 0, 0.0641], ["O", "6c", 0, 0, 0.1857], ["O", "6c", 0, 0, 0.312], ["O", "6c", 0, 0, 0.4402]], "relaxed_in": "r²SCAN", "starting_structure": "a guess, made by putting other elements into another crystal's structure, with its cell estimated from like compounds, by learned potentials and a fit to DFT's volumes"}, "ground_state": {"method": "r²SCAN", "program": "dft", "energy_above_hull_meV_per_atom": 21, "magnetic_order": "antiferromagnetic"}, "notes_on_the_results": {"notes": ["Every transition is moved up by 1.82 eV, which makes the least direct gap 2.44 eV, as in HSE06. The band gap in HSE06 is 2.22 eV, and without phonons nothing is absorbed between the two.", "The transition across r²SCAN's least direct gap is forbidden or nearly so: its Kane energy 2|p|²/m is under 0.01 eV. No transition at that point up to 3.0 eV higher has a mean Kane energy of 1 eV.", "Some polarisation reaches 1 per μm at 2.65 eV, but from 2.85 to 3.11 eV none does, and only at 3.51 eV do they all. By axis, it is first reached at 2.66 eV across c and 3.48 eV along c. In between, the strongest absorption falls back to 0.20 per μm, at 2.94 eV.", "Up to 9 eV, the mean ε₂, smoothed by 0.1 eV, has peaks of 0.76 at 3.7 eV, 0.78 at 4.5 eV and 1.2 at 5.5 eV.", "The mean index rises by 0.0522 from 656 to 486 nm, for an Abbe number of 21.9, which doesn't count, since the crystal absorbs at or near those wavelengths.", "Sunlight (AM1.5G) offers 10.3 mA/cm² above the band gap of 2.22 eV, of which a film 500 nm thick on a mirror, with no reflection at its front, absorbs 2.6 by direct transitions. With only the radiative loss of a perfect absorber with that gap, a film's efficiency would be 4.5%. That is as uncertain as the absorption near the edge.", "The shift exceeds the gap that it corrects, so the strength of the absorption near the edge is uncertain. Where that absorption is strong, the index is uncertain too, even at long wavelengths. In a magnet one shift for all transitions is crude, and those within an ion's own shell, which colour many such crystals, are missing. With Am, spin–orbit coupling could lower the edge by anything from almost nothing to about 1.2 eV, and no value from this spectrum is corrected for that. If p, d or f levels of Am form a band edge, spin–orbit coupling mixes them, which can brighten a weak or forbidden transition, though not one that parity forbids, and can shrink the spread between polarisations. r²SCAN misplaces the f levels of Am, so the transitions from or to them are unreliable.", "The order of its spins splits polarisations that the given structure makes alike, so the spread of the onsets is unsure, and the birefringence may owe something to that order.", "A weaker band lies below the main absorption, and the onset at 1 per μm may be either's.", "The remaining notes are on the crystal's structure and ground state.", "The ground state's moments on americium are the spins alone, without the orbital moments that spin–orbit coupling brings. The real moments on americium, and their order, may be quite different, or they may vanish.", "Against the structure on which the magnetic orders were first compared, the lowest one's relaxation strains the crystal by up to 1.5% and shifts atoms by up to 0.04 Å."]}, "run_times": {"this_property": ["HSE06 single point with band energies, 2 runs (24 atoms, 36 k-points, bands at 3 k-points, spin-polarised): 5.3 to 6.2 min each on 16 vCPUs (AMD EPYC).", "PBEsol+U single point, 2 runs (24 atoms, 15 k-points, spin-polarised): 20 to 32 s each on 4 vCPUs (Intel Xeon).", "PBEsol+U search for the lowest filling of the orbitals (24 atoms, 15 k-points, spin-polarised, light settings): 2.9 min on 4 vCPUs (Intel Xeon).", "r²SCAN single point with independent-particle optics, 2 runs (24 atoms, 120 k-points, spin-polarised): 47 s (1 k-point for the optics, 128 empty bands) and 33 min (169 empty bands, k·p interpolation between the k-points) on 16 vCPUs.", "Together these used 12 vCPU-hours."]}}